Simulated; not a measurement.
{"formula": "Bi2CuO4", "space_group": "P4/ncc", "property": "phonon spectrum", "method": {"name": "harmonic phonons by finite displacements in r²SCAN", "program": "The DFT code for the forces and phonopy 4.13 for the interpolation, with our own scripts for the force constants and sums", "known_error": "In our tests of r²SCAN on magnetic insulators, mostly with a U, the highest optical frequency at Γ, without any longitudinal shift, was typically 1% from the measured one and at worst 35% (17 crystals), and the entropy, which lacks the spins' part, up to 22% too low (4)."}, "notes": ["The force constants are from frozen waves at 6 distinct wavevectors, on a superlattice that is at least 11 Å across.", "The LO–TO splitting is from Born charges and ε∞ found by perturbation theory with PBEsol+U, on the crystal as relaxed in PBEsol+U, so the longitudinal modes and the highest frequency are less sure than the rest.", "The sums over the modes are given whether or not the crystal survives to each temperature, and leave out anharmonicity, thermal expansion and the spins' part.", "An instability between the calculated wavevectors could be missed, as could a weak one to a uniform strain.", "The Debye temperature is that of a Debye spectrum with the same mean frequency, and can lie far from the usual one, which rests on the sound waves.", "The dispersion's lines are in the reciprocal axes of the conventional cell, and run from Γ up to the wave that doubles the primitive cell. A point with * is interpolated, which is least sure for the lowest branches, and can make a real mode imaginary. At ζ = 0 the longitudinal modes have their shift for that direction.", "The vibrations are calculated without spin–orbit coupling, which can shift them with such heavy atoms.", "The remaining notes are on the crystal's structure and ground state.", "r²SCAN can choose the wrong magnetic order, or give one to a crystal that really has none."], "caution": "The crystal's structure or ground state is in some doubt; see the notes after the results.", "structure": {"origin_choice": 2, "cell": {"a": 8.497, "c": 5.849}, "sites": [["Bi", "8f", 0.0815, 0.9185, 0.25], ["Cu", "4c", 0.25, 0.25, 0.0772], ["O", "16g", 0.0488, 0.1439, 0.0895]], "relaxed_in": "r²SCAN", "starting_structure": "a measured one from the Crystallography Open Database"}, "values": {"has_imaginary_modes": false, "highest_frequency_cm-1": 587, "optical_frequencies_at_gamma_cm-1": [41, 41, 55, 56, 61, 75, 75, 80, 89, 89, 91, 96, 103, 109, 109, 127, 127, 127, 130, 131, 131, 137, 137, 152, 161, 161, 164, 173, 189, 189, 192, 192, 206, 206, 215, 215, 236, 264, 280, 289, 289, 289, 297, 304, 310, 310, 319, 320, 320, 326, 355, 388, 400, 401, 405, 405, 408, 410, 410, 430, 444, 451, 451, 456, 456, 460, 481, 498, 498, 520, 522, 522, 533, 533, 534, 541, 556, 569, 569, 572, 584], "frequencies_at_zone_boundary_cm-1": {"X": [28, 28, 46, 46, 48, 48, 64, 64, 66, 66, 80, 80, 81, 81, 95, 95, 115, 115, 122, 122, 125, 125, 131, 131, 132, 132, 151, 151, 167, 167, 181, 181, 201, 201, 202, 202, 209, 209, 236, 236, 281, 281, 282, 282, 297, 297, 301, 301, 322, 322, 330, 330, 365, 365, 365, 365, 390, 390, 405, 405, 427, 427, 432, 432, 454, 454, 480, 480, 497, 497, 505, 505, 513, 513, 532, 532, 541, 541, 558, 558, 561, 561, 581, 581], "M": [31, 31, 37, 37, 44, 44, 67, 67, 68, 68, 70, 70, 71, 71, 108, 108, 112, 112, 121, 121, 121, 121, 132, 132, 138, 138, 151, 151, 153, 153, 185, 185, 190, 190, 215, 215, 226, 226, 230, 230, 272, 272, 281, 281, 295, 295, 297, 297, 324, 324, 348, 348, 364, 364, 368, 368, 401, 401, 408, 408, 423, 423, 435, 435, 465, 465, 472, 472, 499, 499, 508, 508, 520, 520, 524, 524, 536, 536, 545, 545, 560, 560, 587, 587], "Z": [46, 46, 46, 46, 62, 62, 66, 66, 66, 66, 69, 69, 87, 87, 98, 98, 121, 121, 121, 121, 125, 125, 143, 143, 144, 144, 150, 150, 182, 182, 182, 182, 193, 193, 193, 193, 247, 247, 262, 262, 272, 272, 272, 272, 279, 279, 291, 291, 305, 305, 305, 305, 372, 372, 396, 396, 403, 403, 403, 403, 411, 411, 456, 456, 476, 476, 476, 476, 499, 499, 499, 499, 503, 503, 527, 527, 551, 551, 551, 551, 552, 552, 561, 561], "R": [53, 53, 53, 53, 62, 62, 62, 62, 73, 73, 73, 73, 80, 80, 80, 80, 128, 128, 128, 128, 133, 133, 133, 133, 140, 140, 140, 140, 187, 187, 187, 187, 191, 191, 191, 191, 262, 262, 262, 262, 275, 275, 275, 275, 282, 282, 282, 282, 298, 298, 298, 298, 383, 383, 383, 383, 398, 398, 398, 398, 447, 447, 447, 447, 477, 477, 477, 477, 489, 489, 489, 489, 525, 525, 525, 525, 549, 549, 549, 549, 556, 556, 556, 556], "A": [55, 55, 55, 55, 56, 56, 56, 56, 62, 62, 62, 62, 96, 96, 96, 96, 122, 122, 122, 122, 135, 135, 135, 135, 140, 140, 140, 140, 173, 173, 173, 173, 202, 202, 202, 202, 259, 259, 259, 259, 278, 278, 278, 278, 288, 288, 288, 288, 295, 295, 295, 295, 364, 364, 364, 364, 435, 435, 435, 435, 440, 440, 440, 440, 474, 474, 474, 474, 488, 488, 488, 488, 523, 523, 523, 523, 546, 546, 546, 546, 560, 560, 560, 560]}, "dispersion_cm-1": {"(ζ, 0, 0)": {"ζ = 0": [0, 0, 0, 41, 43, 55, 56, 61, 75, 75, 80, 89, 90, 91, 96, 103, 109, 109, 127, 127, 127, 130, 131, 131, 137, 137, 152, 161, 164, 166, 173, 189, 189, 192, 192, 206, 207, 215, 236, 245, 264, 280, 289, 289, 289, 297, 304, 310, 310, 319, 320, 326, 335, 355, 388, 400, 401, 405, 407, 408, 410, 410, 430, 444, 451, 451, 456, 460, 481, 496, 498, 520, 522, 522, 527, 533, 534, 541, 556, 563, 569, 569, 572, 584], "ζ = 1/4*": [15, 26, 32, 40, 43, 53, 53, 63, 72, 75, 80, 86, 86, 91, 92, 101, 109, 113, 122, 124, 129, 129, 130, 132, 134, 134, 150, 157, 166, 168, 171, 188, 195, 195, 200, 204, 205, 214, 235, 241, 270, 284, 285, 287, 288, 296, 301, 308, 316, 323, 327, 333, 335, 357, 382, 388, 394, 395, 402, 408, 423, 425, 428, 430, 451, 459, 463, 474, 486, 498, 498, 515, 516, 525, 527, 531, 535, 543, 555, 563, 565, 565, 576, 584], "ζ = 1/2": [28, 28, 46, 46, 48, 48, 64, 64, 66, 66, 80, 80, 81, 81, 95, 95, 115, 115, 122, 122, 125, 125, 131, 131, 132, 132, 151, 151, 167, 167, 181, 181, 201, 201, 202, 202, 209, 209, 236, 236, 281, 281, 282, 282, 297, 297, 301, 301, 322, 322, 330, 330, 365, 365, 365, 365, 390, 390, 405, 405, 427, 427, 432, 432, 454, 454, 480, 480, 497, 497, 505, 505, 513, 513, 532, 532, 541, 541, 558, 558, 561, 561, 581, 581]}, "(ζ, ζ, 0)": {"ζ = 0": [0, 0, 0, 41, 43, 55, 56, 61, 75, 75, 80, 89, 90, 91, 96, 103, 109, 109, 127, 127, 127, 130, 131, 131, 137, 137, 152, 161, 164, 166, 173, 189, 189, 192, 192, 206, 207, 215, 236, 245, 264, 280, 289, 289, 289, 297, 304, 310, 310, 319, 320, 326, 335, 355, 388, 400, 401, 405, 407, 408, 410, 410, 430, 444, 451, 451, 456, 460, 481, 496, 498, 520, 522, 522, 527, 533, 534, 541, 556, 563, 569, 569, 572, 584], "ζ = 1/4*": [19, 20, 38, 44, 50, 51, 55, 63, 69, 73, 74, 75, 81, 88, 96, 104, 112, 115, 119, 122, 123, 132, 132, 132, 133, 133, 149, 154, 161, 162, 176, 189, 193, 197, 203, 208, 212, 221, 234, 235, 272, 278, 286, 287, 291, 293, 300, 304, 319, 321, 332, 343, 344, 359, 377, 381, 389, 401, 407, 407, 420, 427, 428, 440, 453, 460, 464, 473, 491, 498, 501, 512, 514, 525, 528, 530, 537, 542, 545, 560, 563, 564, 581, 585], "ζ = 1/2": [31, 31, 37, 37, 44, 44, 67, 67, 68, 68, 70, 70, 71, 71, 108, 108, 112, 112, 121, 121, 121, 121, 132, 132, 138, 138, 151, 151, 153, 153, 185, 185, 190, 190, 215, 215, 226, 226, 230, 230, 272, 272, 281, 281, 295, 295, 297, 297, 324, 324, 348, 348, 364, 364, 368, 368, 401, 401, 408, 408, 423, 423, 435, 435, 465, 465, 472, 472, 499, 499, 508, 508, 520, 520, 524, 524, 536, 536, 545, 545, 560, 560, 587, 587]}, "(0, 0, ζ)": {"ζ = 0": [0, 0, 0, 41, 41, 55, 56, 61, 75, 75, 80, 89, 89, 91, 96, 109, 109, 127, 127, 127, 130, 131, 131, 137, 137, 140, 152, 161, 161, 164, 173, 189, 189, 192, 192, 206, 206, 215, 215, 264, 280, 289, 289, 289, 297, 297, 304, 310, 310, 319, 320, 320, 326, 355, 400, 401, 405, 405, 408, 410, 410, 430, 444, 451, 451, 456, 456, 460, 481, 492, 498, 498, 520, 522, 522, 533, 533, 534, 541, 556, 569, 569, 572, 584], "ζ = 1/4*": [22, 22, 48, 51, 51, 60, 62, 68, 68, 74, 74, 81, 81, 88, 88, 111, 111, 118, 126, 127, 127, 130, 137, 140, 140, 143, 149, 159, 172, 172, 187, 187, 192, 192, 207, 207, 208, 237, 237, 258, 268, 270, 288, 288, 292, 292, 294, 294, 295, 300, 325, 325, 349, 368, 388, 388, 396, 402, 403, 428, 428, 428, 445, 448, 448, 460, 471, 471, 493, 495, 495, 498, 515, 515, 522, 536, 539, 541, 541, 555, 562, 562, 566, 576], "ζ = 1/2": [46, 46, 46, 46, 62, 62, 66, 66, 66, 66, 69, 69, 87, 87, 98, 98, 121, 121, 121, 121, 125, 125, 143, 143, 144, 144, 150, 150, 182, 182, 182, 182, 193, 193, 193, 193, 247, 247, 262, 262, 272, 272, 272, 272, 279, 279, 291, 291, 305, 305, 305, 305, 372, 372, 396, 396, 403, 403, 403, 403, 411, 411, 456, 456, 476, 476, 476, 476, 499, 499, 499, 499, 503, 503, 527, 527, 551, 551, 551, 551, 552, 552, 561, 561]}}, "density_of_states": {"bin_width_cm-1": 40, "percent_of_modes": [2, 13, 6, 12, 7, 4, 6, 9, 2, 6, 6, 6, 6, 10, 3]}, "mean_frequency_cm-1": 284, "mean_frequency_by_element_cm-1": {"Bi": 107, "Cu": 222, "O": 388}, "debye_temperature_of_the_mean_frequency_K": 545, "widest_gap_cm-1": 0, "zero_point_energy_meV_per_atom": 52.9, "vibrational_free_energy_meV_per_atom": {"50 K": 52, "100 K": 49, "200 K": 35, "298 K": 13, "600 K": -94, "1000 K": -293}, "vibrational_entropy_J_per_K_mol_atoms": {"50 K": 3.2, "100 K": 8.4, "200 K": 18.0, "298 K": 25.7, "600 K": 41.4, "1000 K": 53.7}, "isochoric_heat_capacity_J_per_K_mol_atoms": {"50 K": 5.2, "100 K": 10.4, "200 K": 17.3, "298 K": 20.7, "600 K": 23.7, "1000 K": 24.5}, "isochoric_specific_heat_at_298_K_J_per_g_K": 0.265, "mean_on_site_force_constant_N_per_m": {"Bi": 213, "Cu": 241, "O": 158}, "rms_displacement_along_one_axis_at_298_K_Å": {"Bi": 0.089, "Cu": 0.085, "O": 0.098}, "rms_displacement_along_one_axis_at_0_K_Å": {"Bi": 0.032, "Cu": 0.04, "O": 0.058}, "rms_displacement_by_axis_at_298_K_Å": {"Bi": {"c": 0.093, "perpendicular to c": 0.087}, "Cu": {"c": 0.092, "perpendicular to c": 0.081}, "O": {"c": 0.107, "perpendicular to c": 0.093}}}, "measured": ["Measured on CuBi2O4 (P4/ncc): highest zone-centre phonon 589 cm⁻¹ (film, 700 nm, 295 K, Raman)."], "ground_state": {"method": "r²SCAN", "program": "dft", "energy_above_hull_meV_per_atom": 0, "magnetic_order": "antiferromagnetic"}, "notes_on_the_results": {"notes": ["The optical frequencies at Γ are without the shift of the longitudinal modes, which takes none above the highest.", "The zone's boundary is listed only where a wave doubles the cell. The softest mode there has 83% of its kinetic energy on Bi and 11% on O, and moves the atoms mostly along c.", "The spectrum has no gap wider than 6 cm⁻¹.", "The forces are those of its calculated antiferromagnetic order at 0 K.", "The remaining notes are on the crystal's structure and ground state.", "Without a U, the gap in r²SCAN of a compound with moments on an open d shell can be several times too narrow."]}, "run_times": {"this_property": ["r²SCAN single point, 54 runs (spin-polarised): from 30 s (28 atoms, 64 k-points) to 16 min (56 atoms, 32 k-points) on 16 vCPUs, summing to 4.2 h.", "PBEsol+U single point, 2 runs (28 atoms, 24 k-points, spin-polarised): 91 s to 1.9 min each on 4 vCPUs (Intel Xeon).", "PBEsol+U single point (28 atoms, 175 k-points, spin-polarised): 76 s on 16 vCPUs (Intel Xeon).", "PBEsol+U search for the lowest filling of the orbitals (28 atoms, 8 k-points, spin-polarised, light settings): 82 s on 4 vCPUs (Intel Xeon).", "PBEsol+U relaxation (28 atoms, 24 k-points, spin-polarised, 7 steps): 2.4 min on 16 vCPUs (Intel Xeon).", "PBEsol+U single point with band energies, 3 runs (28 atoms, 175 k-points, spin-polarised): from 59 s (bands at 66 k-points) to 1.7 min (bands at 12 k-points) on 16 vCPUs (AMD EPYC), summing to 3.6 min.", "PBEsol+U DFPT permittivity and Born charges with their ground state (28 atoms, 54 k-points, 96-point k-mesh for the field's response in a reduced basis, spin-polarised): 14 min on 16 vCPUs (Intel Xeon).", "phonopy, phonon spectrum and thermal properties from given force constants (28 atoms): 7 s on 4 vCPUs (Intel Xeon).", "phonopy, phonon density of states from given force constants (28 atoms): 2 s on 4 vCPUs (Intel Xeon).", "phonopy, phonon dispersion from given force constants (28 atoms): 2 s on 4 vCPUs (Intel Xeon).", "Together these used 72 vCPU-hours."]}}